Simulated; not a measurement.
{"formula": "Rb2Pb2AsP", "space_group": "P3m1", "property": "electric field gradients and quadrupole couplings", "method": {"name": "r²SCAN+rVV10", "program": "dft", "known_error": "In our tests on 74 crystals, 83 quadrupole couplings of various elements lay typically 10% from the measured ones, and within 25% four times in five, though small ones can be far off."}, "notes": ["The gradients are for atoms at rest. Vzz is the tensor's principal value of largest size. A coupling is the size of eQVzz/h, for the isotope's tabulated quadrupole moment Q (Stone, IAEA, INDC(NDS)-0833, 2021). A site's number counts its element's sites in the structure's order.", "Spin–orbit coupling is left out, which can move the gradients at and beside Pb. In our tests it moved some heavy elements' by next to nothing, and Bi's in Bi₂Se₃ by over half.", "We haven't compared a gradient at Pb1 and Pb2 with measurement, so the known error doesn't cover it.", "The remaining notes are on the crystal's structure and ground state.", "Without spin–orbit coupling, the gap in r²SCAN+rVV10 of a compound of Pb, Bi or Po can be far wider than the real one, as it is in PbTe and Bi₂Te₃.", "With spin–orbit coupling a gap in r²SCAN+rVV10 is usually too narrow, so it needn't be nearer the real one than the gap without."], "values": {"sites": {"Rb1": {"Vzz_1e21_V_per_m2": -2.72, "asymmetry": 0.0, "isotope": "87Rb", "quadrupole_coupling_size_MHz": 8.78, "highest_NQR_line_MHz": 4.39}, "Rb2": {"Vzz_1e21_V_per_m2": -3.0, "asymmetry": 0.0, "isotope": "87Rb", "quadrupole_coupling_size_MHz": 9.67, "highest_NQR_line_MHz": 4.84}, "Pb1": {"Vzz_1e21_V_per_m2": -25.7, "asymmetry": 0.0}, "Pb2": {"Vzz_1e21_V_per_m2": -25.5, "asymmetry": 0.0}, "As": {"Vzz_1e21_V_per_m2": -7.13, "asymmetry": 0.0, "Vzz_axis": "along c", "isotope": "75As", "quadrupole_coupling_size_MHz": 53.6, "highest_NQR_line_MHz": 26.8}, "P": {"Vzz_1e21_V_per_m2": -4.37, "asymmetry": 0.0}}}, "structure": {"cell": {"a": 4.242, "c": 12.967}, "sites": [["Rb", "1a", 0, 0, 0], ["Rb", "1b", "1/3", "2/3", 0.4932], ["Pb", "1c", "2/3", "1/3", 0.269], ["Pb", "1c", "2/3", "1/3", 0.7743], ["As", "1a", 0, 0, 0.6688], ["P", "1b", "1/3", "2/3", 0.1707]], "relaxed_in": "r²SCAN+rVV10", "starting_structure": "a calculated one from the Open Quantum Materials Database"}, "ground_state": {"method": "r²SCAN+rVV10", "program": "dft", "energy_above_hull_meV_per_atom": 15, "magnetic_order": "none"}, "notes_on_the_results": {"notes": ["By Löwdin's projections, As's p orbital along the axis of Vzz holds 1.42 electrons, and the two across it 1.22 each on average. These counts move charge from anions to cations, so they compare only between sites with like neighbours, and to about 0.03 electron. In our tests such counts followed large changes of a gradient, but not always those of about 10%."]}, "run_times": {"this_property": ["r²SCAN+rVV10 single point with electric field gradients (6 atoms, 225 k-points): 28 s on 4 vCPUs (Intel Xeon).", "r²SCAN+rVV10 single point (6 atoms, 225 k-points): 32 s on 4 vCPUs (Intel Xeon).", "Together these used 4.0 vCPU-minutes."]}}